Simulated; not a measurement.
{"material": "amorphous B₀.₉La₀.₁O₁.₅ on GaN", "family": "amorphous insulators on GaN and silicon carbide", "design": {"channel": "GaN", "host": "B", "guest": "La", "share": 0.1, "nitrogen": 0}, "what": "one cell of amorphous B₀.₉La₀.₁O₁.₅", "formula": "La5B45O75", "method": "Quenched from the melt with the learned potential PET-MAD, which also gave the vibrations, and relaxed with its cell in r²SCAN (our DFT code). The gap with vibrations is from one snapshot, so its difference from the gap at rest is noisy. A gap is at Γ. It passes over one filled level for every 20 anions, and up to as many empty ones that are spread over fewer than ten atoms. The optical permittivity is from r²SCAN in VASP.", "check_against_measurements": {"summary": "Barriers for holes were compared with 18 photoemission values from three groups, mostly of simple oxides on GaN. A change of insulator within one group's values was 0.63 eV off, against 1.03 eV for predicting no change, but among the metal oxides alone it was hardly better than predicting no change. Barriers for electrons failed the same check (1.6 eV off, no better than no change), and oxynitrides, the interface's own dipole and the other properties are unchecked.", "properties": {"barrier for holes": {"bar": "missed, with an error in a change of 0.63 eV, where 0.5 was allowed and predicting no change gives 1.03", "least_change_taken_as_resolved": "0.65 eV"}}, "failed": {"barrier for electrons": "an error in a change of 1.63 eV, against a bar of 0.50 and 1.60 for predicting no change"}}, "known_limit": "Against 12 measured cases on GaN and SiC, ten of this method's conduction edges were within about 0.8 eV, as often high as low. MgO's was about 3 eV too low, and that of an oxide of Al and Ti 1.5 eV too high. So a change in the barrier for electrons between insulators was no better than predicting none.", "caveats": ["By our own rule, a cell is partly crystallised if its cations' strongest Bragg peak is over half a perfect crystal's. Glassy ones have 0.15 to 0.4 of it, and some lie between.", "The hybrid's gaps of these glasses can miss those of real films by about 2 eV either way. Silica's is 9.9 eV against a measured 8.9 (Afanas'ev and Stesmans, 2000), and MgO's barriers on GaN are 2.3 eV for holes and 0.1 for electrons, against a measured 1.2 and 2.8 (Supardan and colleagues, 2019)."], "quench_ps": 13.8, "partly_crystallised": false, "density_g_cm3": 2.174, "optical_permittivity_zz": 2.162, "gap_ev": {"r2scan": 5.431, "hse06": 6.265, "dielectric_dependent_pbe0": 9.01, "dielectric_dependent_pbe0_with_vibrations": 8.678}, "cations": {"B": {"anions_around": 2.978, "median_bond_angstrom": 1.369}, "La": {"anions_around": 7.0, "median_bond_angstrom": 2.56}}, "largest_force_left_ev_angstrom": 0.069, "structure_from_learned_potential": {"lattice_angstrom": [[12.144, 0.0, 0.0], [0.0, 12.144, 0.0], [0.0, 0.0, 12.144]], "sites_fractional": [["O", 0.1606, 0.3609, 0.6766], ["O", 0.9079, 0.6035, 0.6259], ["O", 0.5719, 0.8894, 0.0269], ["O", 0.1708, 0.5391, 0.8873], ["B", 0.1332, 0.7014, 0.4517], ["O", 0.6766, 0.7478, 0.9557], ["B", 0.4484, 0.9985, 0.6488], ["O", 0.4868, 0.3716, 0.778], ["B", 0.4903, 0.9574, 0.0625], ["O", 0.0365, 0.6865, 0.5083], ["O", 0.3206, 0.8472, 0.1829], ["O", 0.7992, 0.7646, 0.5467], ["B", 0.0777, 0.4205, 0.6255], ["O", 0.1841, 0.5193, 0.0835], ["B", 0.4348, 0.0441, 0.2424], ["O", 0.3366, 0.1392, 0.9132], ["B", 0.1488, 0.2885, 0.3532], ["B", 0.7382, 0.6553, 0.9466], ["B", 0.9618, 0.2333, 0.8608], ["B", 0.0447, 0.7984, 0.2874], ["B", 0.5904, 0.0871, 0.7685], ["La", 0.2898, 0.0582, 0.4577], ["B", 0.9918, 0.0729, 0.5855], ["B", 0.4317, 0.6193, 0.0215], ["O", 0.9349, 0.1013, 0.3372], ["B", 0.5887, 0.1, 0.3598], ["B", 0.6922, 0.2189, 0.0929], ["O", 0.0611, 0.7978, 0.1743], ["B", 0.0128, 0.6065, 0.5823], ["O", 0.6911, 0.5528, 0.9307], ["O", 0.6262, 0.2036, 0.3323], ["B", 0.7399, 0.9549, 0.7364], ["O", 0.4728, 0.0874, 0.3391], ["O", 0.2348, 0.9714, 0.9011], ["La", 0.3159, 0.4998, 0.7854], ["O", 0.9863, 0.3767, 0.5782], ["B", 0.234, 0.7786, 0.727], ["B", 0.9353, 0.9414, 0.8161], ["O", 0.6482, 0.0207, 0.4031], ["O", 0.3598, 0.6018, 0.1087], ["O", 0.5663, 0.1938, 0.797], ["O", 0.9605, 0.8402, 0.3391], ["B", 0.9553, 0.0686, 0.9812], ["B", 0.201, 0.8638, 0.9149], ["O", 0.7452, 0.6953, 0.7001], ["O", 0.4025, 0.9768, 0.9962], ["O", 0.5125, 0.0116, 0.7419], ["O", 0.8697, 0.4704, 0.9372], ["O", 0.1999, 0.1909, 0.7756], ["O", 0.8347, 0.2641, 0.5438], ["O", 0.0004, 0.1611, 0.9385], ["B", 0.5446, 0.2895, 0.7347], ["B", 0.7714, 0.317, 0.4672], ["O", 0.7088, 0.3612, 0.9136], ["O", 0.0191, 0.5789, 0.0028], ["O", 0.7575, 0.2248, 0.1863], ["O", 0.4338, 0.5508, 0.934], ["O", 0.2331, 0.6711, 0.4868], ["O", 0.8502, 0.6639, 0.9586], ["La", 0.3409, 0.7081, 0.3061], ["O", 0.5157, 0.4511, 0.5493], ["B", 0.2953, 0.5011, 0.0988], ["B", 0.7581, 0.4623, 0.9244], ["B", 0.8256, 0.676, 0.6201], ["O", 0.0088, 0.1855, 0.5954], ["B", 0.7714, 0.2642, 0.9174], ["O", 0.7938, 0.9645, 0.2053], ["O", 0.3211, 0.0369, 0.2371], ["B", 0.7232, 0.2421, 0.2916], ["O", 0.1935, 0.3889, 0.339], ["O", 0.0902, 0.5322, 0.6173], ["O", 0.1665, 0.9607, 0.1471], ["O", 0.0395, 0.2782, 0.3059], ["O", 0.6988, 0.0507, 0.7755], ["O", 0.9404, 0.0625, 0.095], ["O", 0.2851, 0.6892, 0.6827], ["La", 0.8225, 0.9451, 0.4114], ["O", 0.0354, 0.9216, 0.7682], ["B", 0.1317, 0.2768, 0.7499], ["B", 0.9172, 0.5715, 0.965], ["B", 0.9833, 0.1895, 0.3209], ["B", 0.1016, 0.9305, 0.6768], ["O", 0.5947, 0.2905, 0.632], ["O", 0.4319, 0.8888, 0.6191], ["O", 0.8416, 0.9139, 0.7628], ["B", 0.8649, 0.0126, 0.1516], ["B", 0.4036, 0.832, 0.5253], ["O", 0.6869, 0.3863, 0.4912], ["B", 0.1224, 0.862, 0.1075], ["O", 0.4139, 0.7174, 0.5293], ["O", 0.347, 0.4053, 0.1016], ["B", 0.9418, 0.2727, 0.5732], ["O", 0.1329, 0.7458, 0.3463], ["O", 0.7952, 0.2985, 0.3581], ["O", 0.352, 0.3879, 0.4588], ["B", 0.3205, 0.6557, 0.5706], ["B", 0.2919, 0.4352, 0.3724], ["O", 0.2961, 0.3241, 0.8784], ["B", 0.5973, 0.3746, 0.5582], ["O", 0.1851, 0.8565, 0.6591], ["O", 0.4985, 0.7104, 0.0374], ["B", 0.4069, 0.4595, 0.5264], ["O", 0.7567, 0.1913, 0.9991], ["O", 0.2293, 0.7855, 0.8386], ["La", 0.4713, 0.3421, 0.9785], ["O", 0.4048, 0.0845, 0.5957], ["B", 0.2765, 0.2187, 0.8557], ["O", 0.853, 0.2516, 0.841], ["O", 0.3638, 0.8766, 0.4311], ["O", 0.348, 0.5393, 0.5831], ["B", 0.7312, 0.7912, 0.6388], ["O", 0.6843, 0.8887, 0.6606], ["O", 0.9289, 0.9786, 0.9221], ["B", 0.1274, 0.5437, 0.9884], ["B", 0.3244, 0.0296, 0.9359], ["O", 0.8984, 0.023, 0.5657], ["O", 0.5866, 0.2414, 0.0871], ["O", 0.19, 0.2015, 0.4038], ["B", 0.5798, 0.7794, 0.0037], ["O", 0.0922, 0.0126, 0.6001], ["O", 0.5043, 0.0079, 0.1629], ["O", 0.3275, 0.5277, 0.3262], ["O", 0.1382, 0.8291, 0.0008], ["O", 0.032, 0.2927, 0.7979], ["B", 0.2715, 0.9448, 0.1862]]}, "structure_after_r2scan": {"lattice_angstrom": [[12.341, 0.402, -0.021], [0.402, 12.203, -0.361], [-0.021, -0.361, 12.1]], "sites_fractional": [["O", 0.1512, 0.367, 0.6816], ["O", 0.9218, 0.611, 0.6109], ["O", 0.5196, 0.8782, 0.003], ["O", 0.1729, 0.5471, 0.8936], ["B", 0.142, 0.7056, 0.4474], ["O", 0.6731, 0.757, 0.996], ["B", 0.447, 0.9952, 0.6614], ["O", 0.4887, 0.3851, 0.7667], ["B", 0.4619, 0.9532, 0.0697], ["O", 0.0481, 0.693, 0.5038], ["O", 0.3121, 0.8382, 0.1856], ["O", 0.8156, 0.7777, 0.5411], ["B", 0.0818, 0.4254, 0.6135], ["O", 0.1876, 0.527, 0.0893], ["B", 0.4284, 0.017, 0.2637], ["O", 0.3241, 0.15, 0.9112], ["B", 0.16, 0.2848, 0.3489], ["B", 0.7358, 0.6613, 0.9856], ["B", 0.9469, 0.2538, 0.8519], ["B", 0.0474, 0.7898, 0.2812], ["B", 0.5876, 0.0946, 0.7678], ["La", 0.278, 0.0529, 0.4757], ["B", 0.9976, 0.0839, 0.576], ["B", 0.4319, 0.6156, 0.0306], ["O", 0.0063, 0.0649, 0.3459], ["B", 0.588, 0.06, 0.3619], ["B", 0.6844, 0.2084, 0.0838], ["O", 0.0682, 0.8013, 0.1703], ["B", 0.0254, 0.6117, 0.5693], ["O", 0.6877, 0.5628, 0.9673], ["O", 0.6164, 0.1461, 0.301], ["B", 0.7445, 0.9671, 0.7327], ["O", 0.4729, 0.0532, 0.3609], ["O", 0.2286, 0.9855, 0.9107], ["La", 0.3163, 0.508, 0.7841], ["O", 0.9972, 0.384, 0.5571], ["B", 0.2385, 0.7888, 0.7266], ["B", 0.938, 0.9648, 0.8083], ["O", 0.6558, 0.9898, 0.4098], ["O", 0.3609, 0.6, 0.116], ["O", 0.5546, 0.2033, 0.7925], ["O", 0.9532, 0.8139, 0.3289], ["B", 0.9567, 0.1016, 0.9752], ["B", 0.1979, 0.8799, 0.9182], ["O", 0.7522, 0.7017, 0.6811], ["O", 0.3777, 0.0163, 0.0304], ["O", 0.518, 0.0146, 0.7484], ["O", 0.8627, 0.4677, 0.9658], ["O", 0.1801, 0.2049, 0.7863], ["O", 0.8431, 0.2855, 0.5388], ["O", 0.9915, 0.1942, 0.9356], ["B", 0.5387, 0.2932, 0.724], ["B", 0.767, 0.2701, 0.4596], ["O", 0.7015, 0.3711, 0.9412], ["O", 0.0178, 0.5675, 0.0105], ["O", 0.7435, 0.216, 0.1823], ["O", 0.4328, 0.5509, 0.9368], ["O", 0.2419, 0.6781, 0.4839], ["O", 0.8461, 0.6627, 0.9944], ["La", 0.3471, 0.7037, 0.3061], ["O", 0.5129, 0.4315, 0.526], ["B", 0.2975, 0.5037, 0.1024], ["B", 0.7522, 0.4682, 0.956], ["B", 0.8383, 0.6854, 0.6063], ["O", 0.0189, 0.1936, 0.5713], ["B", 0.7648, 0.2725, 0.9227], ["O", 0.8256, 0.9932, 0.2044], ["O", 0.316, 0.0227, 0.2607], ["B", 0.7128, 0.1872, 0.2834], ["O", 0.1892, 0.3849, 0.3249], ["O", 0.1019, 0.5327, 0.5995], ["O", 0.163, 0.9644, 0.1596], ["O", 0.0554, 0.2555, 0.3018], ["O", 0.6978, 0.0651, 0.7719], ["O", 0.9543, 0.0924, 0.0903], ["O", 0.289, 0.6946, 0.6819], ["La", 0.8414, 0.9506, 0.4056], ["O", 0.0381, 0.9418, 0.7616], ["B", 0.1149, 0.2893, 0.7495], ["B", 0.913, 0.5665, 0.9893], ["B", 0.0319, 0.1576, 0.3241], ["B", 0.1059, 0.942, 0.6735], ["O", 0.5839, 0.2746, 0.6195], ["O", 0.4407, 0.8845, 0.6284], ["O", 0.8483, 0.9294, 0.7565], ["B", 0.8877, 0.041, 0.1475], ["B", 0.4076, 0.8273, 0.5341], ["O", 0.6705, 0.3315, 0.4627], ["B", 0.1219, 0.8694, 0.1101], ["O", 0.4192, 0.7126, 0.5328], ["O", 0.3504, 0.4057, 0.0953], ["B", 0.9514, 0.2846, 0.5561], ["O", 0.1393, 0.7481, 0.3432], ["O", 0.7889, 0.1983, 0.3694], ["O", 0.345, 0.3917, 0.4429], ["B", 0.327, 0.657, 0.5691], ["B", 0.282, 0.4363, 0.3588], ["O", 0.3044, 0.3301, 0.8586], ["B", 0.5873, 0.3462, 0.5371], ["O", 0.192, 0.8663, 0.6583], ["O", 0.502, 0.6975, 0.0559], ["B", 0.4048, 0.4553, 0.5127], ["O", 0.7567, 0.1914, 0.9915], ["O", 0.2319, 0.8008, 0.8384], ["La", 0.4711, 0.3363, 0.9683], ["O", 0.389, 0.0776, 0.6166], ["B", 0.2697, 0.2295, 0.8502], ["O", 0.8378, 0.267, 0.8377], ["O", 0.3628, 0.8717, 0.4431], ["O", 0.3548, 0.5403, 0.578], ["B", 0.7409, 0.8008, 0.6299], ["O", 0.6906, 0.8977, 0.6606], ["O", 0.9297, 0.0126, 0.9126], ["B", 0.129, 0.5465, 0.9946], ["B", 0.3096, 0.0485, 0.9481], ["O", 0.9044, 0.0398, 0.5645], ["O", 0.5793, 0.2199, 0.071], ["O", 0.2091, 0.2096, 0.4092], ["B", 0.5642, 0.7745, 0.017], ["O", 0.0963, 0.019, 0.5952], ["O", 0.492, 0.9719, 0.1788], ["O", 0.3093, 0.5274, 0.3141], ["O", 0.1328, 0.8465, 0.9983], ["O", 0.0082, 0.3039, 0.7794], ["B", 0.2652, 0.939, 0.1989]]}, "run_times": ["r²SCAN and HSE06 on the channel's crystal in our DFT code (4 atoms): 11 s on 16 vCPUs (Intel Xeon).", "melt, quench and vibrations of the glass with PET-MAD, 6 runs (125 atoms): 1,026 to 1,188 s each on 4 vCPUs (Intel Xeon).", "r²SCAN relaxation of the glass in our DFT code, 6 runs (125 atoms): 302 to 1,343 s each on 16 vCPUs (AMD EPYC, Intel Xeon).", "levels of the glass in our DFT code, once with HSE06 and twice with dielectric-dependent PBE0, 6 runs (125 atoms): 295 to 780 s each on 16 vCPUs (Intel Xeon).", "melt and quench of the insulator on the channel with PET-MAD, 10 runs (307 atoms): 1,076 to 1,894 s each on 16 vCPUs (AMD EPYC, Intel Xeon).", "r²SCAN relaxation of the stack in our DFT code, 10 runs (397 atoms): 549 to 1,030 s each on 16 vCPUs (Intel Xeon)."]}